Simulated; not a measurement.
{"formula": "CoRhIrPt", "space_group": "P4mm", "property": "orbital make-up of the electronic states", "method": {"name": "r²SCAN, with Löwdin's projections of the states", "program": "our DFT code", "known_error": "In our tests on 61 crystals, our DFT code and VASP agreed within 0.05 eV on a centre and 1 point on a share nine times in ten, but another choice of orbitals often changes a share by 10 to 60% of itself, and typically moves a centre by 0.1 eV, or by 0.3 for an early metal's d and 0.7 for a metal's p."}, "notes": ["Our DFT code projects the states on free atoms' orbitals, made orthogonal by Löwdin's method, and our own script averages over energy, so counts and shares are approximate.", "A shell's centre is the mean energy of the middle 80% of its filled states, over all its element's atoms, and its marks are the means around their 10% and 90% points. Its count includes its share of the bonds, so a formally empty shell has one too.", "Energies are from the Fermi level, and states are counted down to −12 eV. A shell may have gaps between its marks, so its centre is a mean and needn't be a level. Weight in a distant band can pull a mark far out, and the centre too.", "Densities of states are of both spins, and are converged to about 5%, except beside narrow peaks and in dips. Those at the Fermi level are averaged over about 0.1 eV, so beside a steep edge they take in its tail.", "The rest of the states lies in shells that aren't named, such as most elements' outer s, or in no orbital, as between the atoms. Most metals' empty p shells aren't projected on, so their neighbours' counts and shares take in part of that weight.", "These states are calculated without spin–orbit coupling, which would split Ir 5d and Pt 5d.", "The remaining notes are on the crystal's structure and ground state.", "r²SCAN puts the magnetic metals Cr, Fe and Co too low in energy beside many of their compounds, so one that has been made can seem unstable, most of all where that element is among its competing phases.", "r²SCAN can give a metal moments that are too large, or that the real one lacks, and can choose the wrong order."], "values": {"filled_shells": {"Co 3d": {"electrons_per_atom": 7.6, "centre_eV": -2.71, "lower_mark_eV": -5.2, "upper_mark_eV": -0.6}, "Rh 4d": {"electrons_per_atom": 8.2, "centre_eV": -3.09, "lower_mark_eV": -6.0, "upper_mark_eV": -0.6}, "Ir 5d": {"electrons_per_atom": 7.9, "centre_eV": -3.72, "lower_mark_eV": -6.3, "upper_mark_eV": -0.8}, "Pt 5d": {"electrons_per_atom": 8.9, "centre_eV": -3.79, "lower_mark_eV": -6.2, "upper_mark_eV": -1.1}}, "states_at_the_fermi_level_per_eV_per_atom": 1.03, "mean_states_per_eV_per_atom_in_ranges_from_the_fermi_level": {"−1.5 to 0 eV": 1.21, "−0.3 to 0 eV": 1.08, "0 to 0.3 eV": 0.99, "0 to 1.5 eV": 0.97}, "shares_at_the_fermi_level_percent": {"Co 3d": 29, "Rh 4d": 26, "Ir 5d": 23, "Pt 5d": 15, "the rest": 7}, "states_at_the_fermi_level_per_eV_per_atom_of_its_element": {"Co 3d": 1.21, "Rh 4d": 1.06, "Ir 5d": 0.97, "Pt 5d": 0.6}}, "structure": {"cell": {"a": 2.693, "c": 7.506}, "sites": [["Co", "1a", 0, 0, 0], ["Rh", "1a", 0, 0, 0.4849], ["Ir", "1b", 0.5, 0.5, 0.235], ["Pt", "1b", 0.5, 0.5, 0.756]], "relaxed_in": "r²SCAN", "starting_structure": "a calculated one from the Alexandria database"}, "ground_state": {"method": "r²SCAN", "program": "our DFT code", "energy_above_hull_meV_per_atom": 51, "magnetic_order": "antiferromagnetic"}, "notes_on_the_results": {"notes": ["Within 1.5 eV of the Fermi level the density of states, per eV and atom and averaged over about 0.1 eV, is highest (1.40) at −1.25 eV. Within 1.5 eV of the Fermi level it is lowest (0.36) at the upper end of that range."]}, "run_times": {"this_property": ["Our DFT code, r²SCAN single point with density of states, 2 runs (8 atoms, 2,880-point k-mesh for the density of states, spin-polarised): 36 s (507 k-points) and 89 s (1,600 k-points) on 16 vCPUs (AMD EPYC)."]}}